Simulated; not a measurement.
{"formula": "LaH2", "space_group": "Fm-3m", "property": "relaxed structure and ground state", "method": {"name": "PBEsol", "program": "dft", "in_general": "The crystal is relaxed with density functional theory in a plane-wave PAW code, using PBEsol, a GGA functional, with spin. DFT starts from a learned potential's guess (PET-MAD or PET-OMat) where that lies near the starting structure, and from the starting structure too where the guess goes far. A few collinear magnetic orders are tried wherever a moment survives, and the relaxation keeps the starting symmetry unless such an order lowers it. All this is at 0 K, for perfectly ordered crystals, without zero-point energy, spin–orbit coupling, a Hubbard U or long-range dispersion forces."}, "structure": {"cell": {"a": 5.595}, "sites": [["La", "4a", 0, 0, 0], ["H", "8c", 0.25, 0.25, 0.25]], "relaxed_in": "PBEsol", "starting_structure": "a measured one from the Crystallography Open Database", "before_relaxation": {"space_group": "Fm-3m", "cell": {"a": 5.658}, "sites": [["La", "4a", 0, 0, 0], ["H", "8c", 0.25, 0.25, 0.25]]}}, "values": {"volume_Å3_per_atom": 14.59, "density_g_per_cm3": 5.34, "formation_energy_eV_per_atom": -0.673, "band_gap_eV": 0.0, "magnetic_order": "none"}, "measured": ["Measured at an unlisted temperature: a = 5.658 Å (Zeitschrift für Physikalische Chemie (Frankfurt Am Main) 114, 45, 1979; COD 1538926). The relaxed volume is 3.3% smaller."], "notes_on_the_results": {"notes": ["Relaxed LaH₂: space group Fm-3m, 3 atoms in the primitive cell, 14.59 Å³ per atom, 5.34 g/cm³", "Neighbours: La has 8 H at 2.42 Å and 12 La at 3.96 Å [LaH₈ cube]. H has 4 La at 2.42 Å.", "Formation energy: −0.673 eV per atom, from double hcp La (space group P6_3/mmc) and H₂ molecules.", "Magnetism: no moments. No lower state came from starting with parallel spins.", "Band gap (PBEsol): none, so it is a metal. The density of states at the Fermi level, averaged over about 0.1 eV, is 0.32 per eV per atom."]}, "run_times": {"this_calculation": ["PBEsol single point, 4 runs (3 atoms): from 3 s (9×9×9 k-mesh, light settings) to 4 s (9×9×9 k-mesh, spin-polarised, light settings) on 4 vCPUs, summing to 15 s.", "PBEsol relaxation, 2 runs (3 atoms): 4 s (9×9×9 k-mesh, 4 steps) and 5 s (17×17×17 k-mesh, 2 steps) on 4 vCPUs.", "PBEsol single point with band energies (3 atoms, 1,024 k-points, bands at 177 k-points): 5 s on 4 vCPUs (Intel Xeon).", "Together these used 1.9 vCPU-minutes."]}}